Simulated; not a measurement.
{"formula": "RaSr4Se5", "space_group": "C2/m", "property": "relaxed structure and formation energy", "method": {"name": "r²SCAN+rVV10", "program": "our DFT code", "known_error": "On compounds with a large volume per atom in our tests, it missed measured formation enthalpies by 0.06 eV per atom and volumes by 1.7% on average."}, "notes": ["A learned potential took the relaxation's first steps, and DFT finished it. No distortion of lower symmetry was looked for, except any that an order of spins or orbitals brings, so the crystal may be unstable against one.", "The values with spin–orbit coupling rest on a further run, with no atom moved. All the others leave it out.", "The hull is built from a list of measured and predicted phases of these elements, in the same method. Most of those were relaxed by a learned potential and then loosely by DFT, which in a few left the potential's cell as it was.", "A label such as Sr1 counts that element's sites, in the structure's order.", "The formation energy is relative to bcc Ra, fcc Sr (ferromagnetic in r²SCAN+rVV10, unlike the real metal; the moments lower that metal by about 8 meV per Sr atom) and trigonal Se.", "Our list of phases has no other structure of this formula, so none was compared.", "Nearly all the compounds of Ra from which the hull is built are copies of like elements' compounds, so a missing competing phase is likelier than usual.", "Radium has no stable isotope, so this crystal is radioactive.", "The gap in r²SCAN+rVV10 is typically 20 to 30% too narrow, by our tests.", "With spin–orbit coupling a gap in r²SCAN+rVV10 is usually too narrow, so it needn't be nearer the real one than the gap without."], "values": {"formation_energy_eV_per_atom": -2.338, "energy_above_hull_meV_per_atom": 22, "cohesive_energy_eV_per_atom": 4.63, "band_gap_eV": 2.54, "gap_is_direct": false, "least_direct_gap_eV": 2.93, "density_g_per_cm3": 5.01, "volume_Å3_per_atom": 32.17, "magnetic_order": "none", "formation_energy_with_spin_orbit_eV_per_atom": -2.338, "band_gap_with_spin_orbit_eV": 2.4, "least_direct_gap_with_spin_orbit_eV": 2.79, "dimensions_of_bonding": 3, "is_polar": false, "nearest_neighbours_Å": {"Sr–Se": 3.09, "Ra–Se": 3.28}, "neighbours": {"Ra": "6 Se (2 at 3.28 and 4 at 3.31 Å) [RaSe₆ octahedron, angles 85 to 95°]", "Sr1": "6 Se at 3.10 to 3.22 Å [SrSe₆ octahedron, angles 86 to 94°]", "Sr2": "6 Se (1 at 3.09, 2 at 3.15 and 3 at 3.18 Å) [SrSe₆ octahedron, angles 87 to 94°]", "Se1": "6 Sr at 3.15 Å", "Se2": "5 Sr (1 at 3.09, 2 at 3.17 and 2 at 3.18 Å) and 1 Ra at 3.28 Å", "Se3": "4 Sr (2 at 3.10, 1 at 3.18 and 1 at 3.22 Å) and 2 Ra at 3.31 Å"}, "lowest_mixture_of_other_formulas": [{"formula": "SrSe", "space_group": "Fm-3m", "share_of_atoms": 0.8, "formation_energy_eV_per_atom": -2.388, "structure_is_from": "the Materials Project"}, {"formula": "RaSe", "space_group": "Fm-3m", "share_of_atoms": 0.2, "formation_energy_eV_per_atom": -2.251, "structure_is_by_analogy": true}], "energy_above_that_mixture_meV_per_atom": 22}, "structure": {"cell": {"a": 14.921, "b": 4.488, "c": 11.04, "beta": 119.52}, "sites": [["Ra", "2a", 0, 0, 0], ["Sr", "4i", 0.2007, 0, 0.7943], ["Sr", "4i", 0.402, 0, 0.5986], ["Se", "2c", 0, 0, 0.5], ["Se", "4i", 0.2043, 0, 0.3113], ["Se", "4i", 0.3921, 0, 0.108]], "relaxed_in": "r²SCAN+rVV10", "before_relaxation": {"source": "a guess, made by putting other elements into another crystal's structure, with its cell estimated from like compounds, by learned potentials and a fit to DFT's volumes", "space_group": "C2/m", "cell": {"a": 14.943, "b": 4.5, "c": 11.044, "beta": 119.51}, "sites": [["Ra", "2a", 0, 0, 0], ["Sr", "4i", 0.2018, 0, 0.7945], ["Sr", "4i", 0.4033, 0, 0.601], ["Se", "2c", 0, 0, 0.5], ["Se", "4i", 0.2057, 0, 0.3149], ["Se", "4i", 0.3899, 0, 0.1099]]}}, "repeats": [{"of": "relaxation and ground state", "report": ["VASP relaxed RaSr₄Se₅ again in r²SCAN+rVV10, from our DFT code's structure but with its own starting spins, with VASP's own PAW files and energies of the elements. Our DFT code's values are in brackets.", "It has space group C2/m, with a = 14.932 Å (14.921 Å), b = 4.491 Å (4.488 Å), c = 11.044 Å (11.040 Å), β = 119.51° (119.52°), and no atom shifted by more than 0.002 Å within the cell.", "Formation energy: −2.335 eV per atom (−2.338).", "Volume: 32.23 Å³ per atom (32.17).", "Gap: 2.54 eV (2.54)."], "run_times": {"this_calculation": ["The learned potential PET-OMat, finite-difference Hessian to precondition DFT's relaxation (10 atoms): 17 s on 4 vCPUs (AMD EPYC)."]}}], "notes_on_the_results": {"notes": ["Through its 6 Se, Ra shares edges with 2 Ra and 10 Sr, and corners with 6 Sr. Through its 6 Se, Sr1 shares edges with 3 Ra and 9 Sr, and corners with 2 Ra and 4 Sr (Sr–Se–Sr 173 to 180°). Through its 6 Se, Sr2 shares edges with 2 Ra and 10 Sr, and corners with 1 Ra and 5 Sr (Sr–Se–Sr 173 to 180°).", "The relaxed crystal is itself among the listed phases, one built by analogy with a form of BaSr₄Se₅.", "No moments survive from a start with parallel spins.", "The band gap is indirect, from Γ to the zone-boundary point k = (1, 0, 0). The least direct gap lies at the zone-boundary point k = (0.5, 0.5, 0). Here k is in the reciprocal axes of the conventional cell."]}, "run_times": {"relaxation_and_ground_state": ["The learned potential PET-MAD, first guess at the structure, which DFT may not use (10 atoms): 18 s on 4 vCPUs (AMD EPYC).", "Our DFT code, r²SCAN+rVV10 single point, 2 runs (10 atoms): 35 s (24 k-points) and 1.8 min (30 k-points, spin-polarised) on 4 vCPUs (Intel Xeon).", "Our DFT code, r²SCAN+rVV10 single point (10 atoms, 120 k-points): 19 s on 16 vCPUs (Intel Xeon).", "Our DFT code, r²SCAN+rVV10 relaxation (10 atoms, 30 k-points, 5 steps): 70 s on 16 vCPUs (Intel Xeon).", "Our DFT code, r²SCAN+rVV10 single point with band energies (10 atoms, 30 k-points, bands at 73 k-points): 12 s on 16 vCPUs (AMD EPYC).", "Our DFT code, r²SCAN+rVV10 single point with band energies (10 atoms, 30 k-points, bands at 34 k-points): 48 s on 4 vCPUs (Intel Xeon).", "Our DFT code, r²SCAN+rVV10+SOC single point with band energies, 2 runs (10 atoms, 24 k-points): 58 s (bands at 11 k-points) and 4.4 min (with a search for the band edges over many further k-points) on 16 vCPUs.", "Together these used 2.1 vCPU-hours."]}}